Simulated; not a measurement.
{"formula": "CrBr2F2", "space_group": "Cmmm", "property": "effective masses", "method": {"name": "r²SCAN+U+rVV10 without spin–orbit coupling or phonons, as the bare bands' conductivity masses, averaged over each edge's carriers at 300 K", "program": "The DFT code and BoltzTraP2 26.3.1", "known_error": "We have no test on magnets, whose masses depend strongly on the functional and the U."}, "notes": ["A carrier's mass is the harmonic mean over directions.", "The distance to the next band is the least at one k-point, among the states within 0.1 eV of the edge.", "The moments are held in their order, which a real crystal may have lost at 300 K. Another order, even of nearly the same energy, can halve or double a heavy mass.", "The magnetic cell is 4 times as large as the crystal's primitive cell. That folds the bands, so the next band can be the same one, brought from another wavevector.", "These masses can depend strongly on the U, and with the same U two codes differed by a quarter in one of our tests. Real carriers in such a crystal may hop as small polarons, which are left out.", "The remaining notes are on the crystal's structure and ground state.", "A non-collinear magnetic order, of which none was calculated, may be lower.", "In our tests on five chlorides and bromides, the gap in r²SCAN with a U was up to 1.5 eV too narrow. We have tested no fluoride, whose gap may be several eV too narrow.", "r²SCAN+U+rVV10 can choose the wrong magnetic order, or give one to a crystal that really has none."], "caution": "Some of these results are doubtful; see the notes after them.", "values": {"electron_mass_mₑ": 0.11, "electron_masses_by_direction_mₑ": {"along c": 0.035, "along b": 11, "along a": 22}, "electron_density_of_states_mass_mₑ": 2.3, "effective_density_of_conduction_states_at_300_K_per_cm3": 8.9e+19, "distance_to_the_next_conduction_band_of_its_spin_eV": 0.09, "hole_mass_mₑ": 0.11, "hole_masses_by_direction_mₑ": {"along c": 0.037, "along a": 12, "along b": 14}, "hole_density_of_states_mass_mₑ": 3.0, "effective_density_of_valence_states_at_300_K_per_cm3": 1.3e+20, "distance_to_the_next_valence_band_of_its_spin_eV": 0.0}, "structure": {"cell": {"a": 7.736, "b": 8.633, "c": 2.926}, "sites": [["Cr", "2a", 0, 0, 0], ["Br", "4i", 0, 0.2892, 0], ["F", "4h", 0.1609, 0, 0.5]], "relaxed_in": "r²SCAN+U+rVV10 (U = 1 eV on Cr)", "starting_structure": "a calculated one, made by putting other elements into a structure from the Materials Project or the Crystallography Open Database and relaxing it with the learned potential PET-OMat"}, "ground_state": {"method": "r²SCAN+U+rVV10", "program": "dft", "energy_above_hull_meV_per_atom": 119, "magnetic_order": "antiferromagnetic"}, "notes_on_the_results": {"notes": ["The gap of these bands, 0.34 eV, is well under HSE06's, 1.02, but HSE06 can overstate the gaps of such compounds, so either may be the nearer.", "The real crystal may be a metal, without these band edges.", "The interpolation failed our checks on a uniform k-mesh of 144 points, so these masses are from one of 405, with any finer points near the band edges.", "A check of the slopes at some points suggests that the interpolation makes the electrons about 10% too heavy.", "A check of the slopes at some points suggests that the interpolation makes the holes about 13% too heavy.", "The remaining notes are on the crystal's structure and ground state.", "In its magnetic order, a distortion shifts atoms by up to 0.01 Å, which is averaged out in the structure that is given."]}, "run_times": {"this_property": ["r²SCAN+U+rVV10 single point with band energies, 17 runs (20 atoms, 120 k-points, spin-polarised): from 20 s (bands at 2 k-points) to 3.0 min (bands at 320 k-points) on 16 vCPUs, summing to 29 min.", "BoltzTraP2, band interpolation and Boltzmann transport (20 atoms, 8 bands, 786 irreducible k-points): 29 s on 4 vCPUs (AMD EPYC).", "BoltzTraP2, band interpolation and Boltzmann transport (20 atoms, 8 bands, 2,244 irreducible k-points): 2.3 min on 32 vCPUs (Intel Xeon).", "Together these used 8.9 vCPU-hours."]}}